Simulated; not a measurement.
{"formula": "LaCr4C4", "space_group": "I4/m", "property": "altermagnetism and spin splitting", "method": {"name": "r²SCAN", "program": "dft", "known_error": "Its classing of a given order agreed with a second analysis for all 137 antiferromagnets in our tests, so it is as sure as the calculated order and structure."}, "notes": ["The remaining notes are on the crystal's structure and ground state.", "r²SCAN puts the magnetic metals Cr, Fe and Co too low in energy beside many of their compounds, so one that has been made can seem unstable, most of all where that element is among its competing phases.", "r²SCAN can give a metal moments that are too large, or that the real one lacks, and can choose the wrong order."], "caution": "The crystal's structure or ground state is in some doubt; see the notes after the results.", "structure": {"cell": {"a": 7.914, "c": 3.321}, "sites": [["La", "2a", 0, 0, 0], ["Cr", "8h", 0.1783, 0.3649, 0], ["C", "8h", 0.2435, 0.6006, 0]], "relaxed_in": "r²SCAN", "starting_structure": "a calculated one from the Open Quantum Materials Database"}, "values": {"is_altermagnet": false, "largest_spin_moment_within_a_sphere_μB": 1.43, "best_other_order_less_best_altermagnet_meV_per_magnetic_atom": -78}, "ground_state": {"method": "r²SCAN", "program": "dft", "energy_above_hull_meV_per_atom": 26, "magnetic_order": "antiferromagnetic"}, "notes_on_the_results": {"notes": ["In the calculated order, spins are opposed in half of the Cr–Cr pairs at 2.71 Å and in none at 3.00 Å. The real crystal's pattern can be another.", "It isn't an altermagnet, since a translation takes one spin's atoms to the other's, which makes the two spins' bands the same at every k-point. Of the orders that were searched, the best altermagnet lies 78 meV per Cr higher. That compares the best order of each sort on the structure and k-points of the search's rougher runs, and so leaves out what each gains by relaxing.", "The remaining notes are on the crystal's structure and ground state.", "In its magnetic order, a distortion strains the crystal by up to 1.0% and shifts atoms by up to 0.04 Å, which is averaged out in the structure that is given."]}}